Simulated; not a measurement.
{"material": "amorphous Si₈₂Mg₁₈ oxynitride with 14% N", "family": "silicate glasses and oxynitrides", "design": {"base": "Si", "second": "Mg", "second_percent": 18, "third": null, "third_percent": 0, "fourth": null, "fourth_percent": 0, "nitrogen": 14}, "nominal_atomic_percent": {"Mg": 6.66, "N": 8.82, "O": 54.16, "Si": 30.36}, "method": "The learned potential PET-MAD-S 1.6 cooled 6 melts of about 99 atoms (starting temperature 3800 to 4200 K) at 83 to 92 K/ps, with its pressure corrected to DFT's, to 45% of their starting temperature, and then to 300 K in a few ps. r²SCAN+rVV10 then relaxed each glass's atoms and volume at 0 K. Springs kept the hot anions from pairing. So fast a quench leaves more disorder than a real glass has, and the composition may really crystallise or unmix. VASP then calculated the cells in r²SCAN+rVV10 at one k-point, without spin. A cell counts as relaxed if no force is over 0.15 eV/Å. A learned potential proposes how the ions follow a strain or a field, and directions in which it slides are pinned. That can leave one cell's modulus a fifth too high. The moduli are Voigt's averages, an upper bound. Neighbours are counted within 1.32 times the cation's usual distance to its three nearest anions, and their means are over the cations. The mean bond length averages each kind of bond's median. The formation energy is from the elements' crystals and molecules, whose runs had their own cutoff and k-meshes, with no correction. The electrons' responses are plain r²SCAN's. The spectrum is of independent electrons on a finer mesh, with the empty bands raised by HSE06's shift. Tauc's line is fitted where α is 30,000 to 200,000 per cm, and no gap is given where it ends well below the cells' lowest transitions. The index is at 633 nm, from ε∞ in a finite field, with that spectrum's dispersion.", "check_against_measurements": {"summary": "Against measurements on dense films and bulk glasses of oxides and oxynitrides, this method's mean error, and its root-mean-square error in a change, were: density 1% low and 5% (45 cases); Young's modulus 18% low and 21% (29 cases); index 1% high and 3% (34 cases); dielectric constant κ 3% low and 37% (76 cases); Tauc gap 13% low and 23% (31 cases, and 1 with no value). Over amorphous materials of all sorts, they were 1% high and 2% for 50 bond lengths, and 1% high and 13% for 53 coordination numbers. No formation energy or thermal conductivity was compared.", "properties": {"density": {"bar": "met", "least_change_taken_as_resolved": "12%"}, "Young's modulus": {"bar": "missed, with an error in a change of 21% (23% among films), against a bar of 11% and 64% for predicting no change", "least_change_taken_as_resolved": "26%"}, "refractive index": {"bar": "missed, with an error in a change of 4.1% among films, against a bar of 3.5% and 19% for predicting no change", "least_change_taken_as_resolved": "7%"}, "dielectric constant κ": {"bar": "missed, with an error in a change of 37% (45% among films), against a bar of 15% and 90% for predicting no change", "least_change_taken_as_resolved": "45%"}, "Tauc gap": {"bar": "missed, with an error in a change of 23%, against a bar of 9% and 39% for predicting no change", "least_change_taken_as_resolved": "26%"}, "mean bond length": {"bar": "missed, with an error in a change of 2.7% among films, against a bar of 2% and 22% for predicting no change", "least_change_taken_as_resolved": "4%"}, "mean coordination number": {"bar": "missed, with an error in a change of 13% (15% among films), against a bar of 10% and 69% for predicting no change", "least_change_taken_as_resolved": "17%"}}}, "density_g_per_cm3": {"mean": 2.545, "standard_error": 0.043, "cells": 6}, "youngs_modulus_gpa": {"mean": 94.951, "standard_error": 5.494, "cells": 6}, "refractive_index": {"mean": 1.589, "standard_error": 0.012, "cells": 4}, "static_dielectric_constant": {"mean": 5.63, "standard_error": 0.176, "cells": 4}, "tauc_gap_ev": {"mean": 6.116, "standard_error": 0.192, "cells": 4}, "mean_coordination": {"mean": 4.091, "standard_error": 0.019, "cells": 6}, "mean_bond_length_angstrom": {"mean": 1.721, "standard_error": 0.005, "cells": 6}, "formation_energy_ev_per_atom": {"mean": -2.654, "standard_error": 0.012, "cells": 6}, "reuss_lower_bound_on_youngs_modulus_gpa": 87.6, "neighbours": {"Mg": {"N": {"number": 0.75, "median_distance_angstrom": 2.084}, "O": {"number": 3.675, "median_distance_angstrom": 2.039}}, "N": {"Mg": {"number": 0.577, "median_distance_angstrom": 2.084}, "Si": {"number": 2.538, "median_distance_angstrom": 1.708}}, "O": {"Mg": {"number": 0.457, "median_distance_angstrom": 2.039}, "Si": {"number": 1.835, "median_distance_angstrom": 1.627}}, "Si": {"N": {"number": 0.733, "median_distance_angstrom": 1.708}, "O": {"number": 3.283, "median_distance_angstrom": 1.627}}}, "spectrum": {"note": "Near and below the gap it includes the defect states that so fast a quench leaves.", "photon_energy_ev": [5.1, 5.6, 6.1, 6.6, 7.1, 7.6, 8.1, 8.6, 9.1], "epsilon_2": [0.004, 0.015, 0.054, 0.111, 0.194, 0.303, 0.541, 0.834, 1.2]}, "notes_on_the_results": {"remarks": ["HSE06's highest filled and lowest empty levels at Γ, which may be a defect's, lie 4.47, 4.79, 5.24, 4.99 eV apart in the cells. It puts the six levels on each side of the gap 1.03 eV further apart, on average, than r²SCAN does.", "Tauc's line is fitted to the cells' mean r²SCAN spectrum of independent electrons, raised by that much, where α is 30,000 to 200,000 cm⁻¹. α first reaches 10,000 cm⁻¹ at 6.15 eV and 100,000 cm⁻¹ at 8.00 eV.", "The cells' own indices are 1.566, 1.571, 1.609, 1.612, and those cells' mean density is 2.562 g/cm³."]}, "run_times": ["melt and quench on the learned potential PET-MAD-S 1.6 (with VASP's single points, to correct its pressure), 6 runs (95 to 105 atoms): 6,697 to 7,212 s each on 4 vCPUs (AMD EPYC).", "r²SCAN+rVV10 relaxation in VASP, 6 runs (95 to 105 atoms): 218 to 471 s each on 16 vCPUs (AMD EPYC, Intel Xeon).", "r²SCAN response to a field in VASP, 4 runs (95 to 103 atoms): 877 to 2,992 s each on 16 vCPUs (AMD EPYC).", "r²SCAN response to a field in VASP (again, by damped steps, as the Born charges had missed their sum rule) (97 atoms): 1,327 s on 16 vCPUs (AMD EPYC).", "r²SCAN+rVV10 force constants in VASP, 4 runs (95 to 103 atoms): 429 to 968 s each on 16 vCPUs (AMD EPYC, Intel Xeon).", "r²SCAN+rVV10 elastic constants in VASP, 6 runs (95 to 105 atoms): 635 to 1,050 s each on 16 vCPUs (AMD EPYC, Intel Xeon).", "HSE06 levels in VASP, 4 runs (95 to 103 atoms): 118 to 178 s each on 16 vCPUs (AMD EPYC).", "r²SCAN optical spectrum in VASP, 4 runs (95 to 103 atoms): 334 to 599 s each on 16 vCPUs (AMD EPYC, Intel Xeon)."]}